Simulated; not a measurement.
{"material": "amorphous Nb₁₅Ta₅Te₈₀ oxide", "family": "optical oxide films and glasses", "design": {"base": "Te", "second": "Nb", "second_percent": 15, "third": "Ta", "third_percent": 5, "fourth": null, "fourth_percent": 0}, "nominal_atomic_percent": {"Nb": 4.84, "O": 67.74, "Ta": 1.61, "Te": 25.81}, "method": "One cell of this glass, which learned potentials quenched from the melt and DFT then relaxed. One cell's values scatter about the glass's. Springs kept the hot anions from pairing. So fast a quench leaves more disorder than a real glass has, and the composition may really crystallise or unmix. VASP then calculated the cells in r²SCAN+rVV10 at one k-point, without spin. A cell counts as relaxed if no force is over 0.15 eV/Å. A learned potential proposes how the ions follow a strain or a field, and directions in which it slides are pinned. That can leave one cell's modulus a fifth too high. The moduli are Voigt's averages, an upper bound. Neighbours are counted within 1.32 times the cation's usual distance to its three nearest anions, and their means are over the cations. The mean bond length averages each kind of bond's median. The formation energy is from the elements' crystals and molecules, whose runs had their own cutoff and k-meshes, with no correction. The electrons' responses are plain r²SCAN's. The spectrum is of independent electrons on a finer mesh, with the empty bands raised by HSE06's shift. Tauc's line is fitted where α is 30,000 to 200,000 per cm, and no gap is given where it ends well below the cells' lowest transitions. The index is at 633 nm, from ε∞ in a finite field, with that spectrum's dispersion.", "check_against_measurements": {"summary": "Against measurements on dense films and bulk glasses of oxides and oxynitrides, this method's mean error, and its root-mean-square error in a change, were: density 1% low and 5% (45 cases); Young's modulus 18% low and 21% (29 cases); index 1% high and 3% (34 cases); dielectric constant κ 3% low and 37% (76 cases); Tauc gap 13% low and 23% (31 cases, and 1 with no value). Over amorphous materials of all sorts, they were 1% high and 2% for 50 bond lengths, and 1% high and 13% for 53 coordination numbers. No formation energy or thermal conductivity was compared.", "properties": {"density": {"bar": "met", "least_change_taken_as_resolved": "12%"}, "Young's modulus": {"bar": "missed, with an error in a change of 21% (23% among films), against a bar of 11% and 64% for predicting no change", "least_change_taken_as_resolved": "26%"}, "refractive index": {"bar": "missed, with an error in a change of 4.1% among films, against a bar of 3.5% and 19% for predicting no change", "least_change_taken_as_resolved": "7%"}, "dielectric constant κ": {"bar": "missed, with an error in a change of 37% (45% among films), against a bar of 15% and 90% for predicting no change", "least_change_taken_as_resolved": "57%"}, "Tauc gap": {"bar": "missed, with an error in a change of 23%, against a bar of 9% and 39% for predicting no change", "least_change_taken_as_resolved": "26%"}, "mean bond length": {"bar": "missed, with an error in a change of 2.7% among films, against a bar of 2% and 22% for predicting no change", "least_change_taken_as_resolved": "4%"}, "mean coordination number": {"bar": "missed, with an error in a change of 13% (15% among films), against a bar of 10% and 69% for predicting no change", "least_change_taken_as_resolved": "17%"}}}, "atoms_in_the_cell": {"Nb": 5, "O": 67, "Ta": 1, "Te": 26}, "density_g_per_cm3": 5.469, "youngs_modulus_gpa": 40.709, "mean_coordination": 4.344, "mean_bond_length_angstrom": 1.964, "formation_energy_ev_per_atom": -1.449, "static_dielectric_constant": 21.867, "refractive_index": 2.187, "tauc_gap_ev": 3.575, "bulk_modulus_gpa": 30.728, "shear_modulus_gpa": 15.912, "electronic_dielectric_constant": 4.501, "hse06_gap_between_levels_at_gamma_ev": 3.773, "failures": [], "structure_from_the_learned_potential": {"cubic_cell_side_angstrom": 11.403, "positions_angstrom": {"Nb": [[7.148, 6.779, 5.492], [6.961, 10.773, 3.387], [10.67, 0.932, 2.459], [5.017, 5.581, 8.662], [2.558, 4.781, 11.355]], "O": [[5.569, 7.811, 5.337], [0.629, 2.297, 5.856], [8.794, 3.362, 7.907], [3.805, 8.832, 10.732], [3.363, 6.456, 0.354], [0.901, 7.13, 8.35], [0.38, 2.097, 8.468], [8.506, 2.926, 10.498], [9.941, 2.359, 1.29], [8.131, 7.867, 6.942], [11.057, 4.441, 7.794], [1.173, 5.151, 10.073], [1.174, 8.043, 10.842], [8.075, 9.531, 4.244], [3.955, 1.007, 1.463], [10.701, 0.958, 10.709], [11.383, 11.063, 6.791], [8.87, 1.165, 3.355], [6.559, 0.694, 10.991], [8.181, 7.594, 9.726], [0.89, 9.011, 1.918], [10.265, 10.75, 1.637], [1.958, 9.749, 4.252], [6.452, 4.224, 9.144], [3.838, 8.892, 7.428], [2.648, 1.114, 3.932], [1.096, 0.67, 1.668], [5.997, 6.502, 7.524], [10.048, 3.763, 5.391], [1.057, 5.921, 6.11], [2.117, 2.797, 11.197], [9.721, 0.788, 8.216], [6.532, 6.618, 3.439], [7.495, 10.778, 1.635], [7.944, 6.71, 1.191], [4.854, 10.95, 8.982], [9.99, 8.384, 0.287], [4.524, 1.852, 10.09], [9.132, 1.469, 5.994], [3.622, 4.165, 1.587], [7.525, 10.5, 8.912], [6.464, 2.48, 6.915], [5.996, 10.133, 6.597], [0.222, 2.621, 3.202], [0.247, 7.36, 4.055], [8.931, 6.911, 4.574], [3.807, 4.372, 10.008], [2.157, 0.554, 9.648], [3.1, 3.961, 4.341], [10.337, 9.09, 5.597], [9.899, 4.977, 0.281], [1.098, 5.037, 1.429], [4.331, 4.357, 7.299], [5.338, 10.099, 3.342], [10.291, 4.987, 3.034], [3.611, 1.703, 7.158], [11.333, 0.195, 4.16], [5.722, 4.086, 3.332], [3.529, 8.249, 2.217], [6.404, 4.782, 0.875], [7.104, 5.052, 5.635], [5.79, 6.542, 10.38], [10.039, 9.305, 8.33], [3.407, 6.738, 8.961], [3.085, 7.494, 5.104], [6.241, 9.468, 11.071], [6.628, 0.957, 4.559]], "Ta": [[10.407, 2.686, 7.109]], "Te": [[4.699, 2.836, 6.17], [10.898, 6.009, 1.508], [10.332, 2.976, 10.973], [7.294, 5.14, 2.564], [4.704, 7.753, 0.622], [1.363, 5.27, 8.04], [2.549, 9.867, 2.486], [2.314, 8.301, 9.321], [1.389, 0.552, 5.333], [4.706, 0.077, 10.868], [4.35, 9.197, 5.643], [2.504, 1.968, 2.118], [7.3, 2.564, 8.799], [0.173, 4.133, 4.289], [4.048, 5.068, 3.214], [7.542, 5.815, 10.939], [2.828, 2.367, 9.363], [7.773, 10.553, 11.025], [0.143, 0.301, 9.134], [8.017, 2.259, 4.679], [9.376, 7.483, 8.303], [1.29, 7.784, 5.603], [9.517, 10.59, 6.865], [5.939, 9.475, 8.391], [11.386, 9.541, 0.285], [9.802, 8.44, 3.91]]}}, "structure_relaxed_by_dft": {"cubic_cell_side_angstrom": 11.52, "positions_angstrom": {"Nb": [[7.145, 6.729, 5.733], [7.021, 10.966, 3.361], [10.834, 0.802, 2.448], [5.198, 5.618, 8.874], [2.651, 4.838, 11.45]], "O": [[5.306, 7.304, 5.835], [0.577, 2.242, 5.919], [8.876, 3.41, 7.975], [3.821, 8.93, 10.917], [3.414, 6.542, 0.434], [1.113, 7.251, 8.348], [0.407, 2.133, 8.534], [8.695, 3.084, 10.61], [9.908, 2.183, 1.309], [8.11, 8.079, 7.063], [11.235, 4.485, 7.996], [1.324, 5.249, 10.091], [1.245, 8.135, 10.799], [7.925, 9.597, 4.256], [3.901, 1.129, 1.524], [10.771, 1.006, 10.749], [11.488, 11.156, 6.806], [8.949, 0.852, 3.377], [6.621, 0.646, 10.999], [8.231, 7.936, 9.891], [1.092, 9.124, 1.845], [10.438, 10.729, 1.616], [2.223, 9.937, 4.218], [6.562, 4.199, 9.449], [3.303, 8.967, 7.03], [2.541, 1.263, 3.958], [1.067, 0.787, 1.627], [6.432, 6.346, 7.804], [10.26, 3.928, 5.568], [0.822, 6.004, 6.16], [2.205, 2.874, 11.302], [9.866, 0.872, 8.22], [6.557, 6.766, 3.659], [7.594, 10.812, 1.568], [7.922, 6.888, 1.318], [4.817, 10.954, 9.006], [10.288, 8.305, 0.31], [4.566, 1.819, 10.093], [9.274, 1.582, 5.973], [3.704, 4.196, 1.594], [7.51, 10.58, 8.837], [6.459, 2.47, 7.207], [5.834, 10.006, 6.555], [11.363, 2.579, 3.352], [0.065, 7.546, 4.058], [8.92, 7.014, 4.761], [3.933, 4.483, 10.15], [2.156, 0.612, 9.721], [3.269, 4.042, 4.361], [10.302, 9.268, 5.58], [9.957, 4.984, 0.542], [1.126, 5.024, 1.375], [4.48, 4.456, 7.468], [5.329, 10.525, 3.251], [10.543, 5.088, 3.192], [3.605, 1.851, 7.29], [11.513, 0.083, 4.151], [5.852, 4.246, 3.33], [3.709, 8.462, 2.25], [6.722, 4.769, 0.966], [7.301, 5.001, 5.693], [5.926, 6.548, 10.606], [10.089, 9.503, 8.338], [3.681, 6.918, 9.029], [2.845, 7.37, 4.871], [6.207, 9.628, 11.112], [6.766, 1.064, 4.589]], "Ta": [[10.516, 2.779, 7.205]], "Te": [[4.804, 2.919, 6.363], [11.096, 6.04, 1.612], [10.448, 2.981, 11.237], [7.418, 5.352, 2.729], [4.742, 7.855, 0.648], [1.4, 5.356, 8.081], [2.699, 10.071, 2.437], [2.458, 8.396, 9.339], [1.395, 0.536, 5.356], [4.762, 0.033, 10.835], [4.278, 8.856, 5.467], [2.486, 2.095, 2.133], [7.447, 2.613, 8.965], [0.215, 4.072, 4.383], [4.138, 5.145, 3.196], [7.676, 5.896, 11.203], [2.845, 2.376, 9.446], [7.791, 10.613, 11.15], [0.103, 0.359, 9.185], [8.272, 2.209, 4.517], [9.341, 7.719, 8.443], [1.161, 7.818, 5.598], [9.628, 10.756, 6.848], [6.015, 9.54, 8.36], [0.074, 9.552, 0.254], [9.703, 8.512, 3.967]]}}, "run_times": ["melt and quench on the learned potential PET-MAD-S 1.6 (with VASP's single points, to correct its pressure), 6 runs (96 to 103 atoms): 7,324 to 8,912 s each on 4 vCPUs (AMD EPYC).", "r²SCAN+rVV10 relaxation in VASP, 6 runs (96 to 103 atoms): 653 to 2,138 s each on 16 vCPUs (AMD EPYC, Intel Xeon).", "r²SCAN response to a field in VASP, 4 runs (96 to 103 atoms): 1,639 to 4,560 s each on 16 vCPUs (AMD EPYC, Intel Xeon).", "r²SCAN+rVV10 force constants in VASP, 4 runs (96 to 103 atoms): 557 to 1,108 s each on 16 vCPUs (AMD EPYC).", "r²SCAN+rVV10 elastic constants in VASP, 6 runs (96 to 103 atoms): 880 to 1,787 s each on 16 vCPUs (AMD EPYC).", "HSE06 levels in VASP, 4 runs (96 to 103 atoms): 172 to 364 s each on 16 vCPUs (AMD EPYC, Intel Xeon).", "r²SCAN optical spectrum in VASP, 4 runs (96 to 103 atoms): 481 to 1,072 s each on 16 vCPUs (AMD EPYC, Intel Xeon)."]}